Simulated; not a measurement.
{"formula": "Na4Y3NpS8", "space_group": "R-3m", "property": "orbital make-up of the electronic states", "method": {"name": "r²SCAN, with Löwdin's projections of the states", "program": "our DFT code", "known_error": "In our tests on 61 crystals, our DFT code and VASP agreed within 0.05 eV on a centre and 1 point on a share nine times in ten, but another choice of orbitals often changes a share by 10 to 60% of itself, and typically moves a centre by 0.1 eV, or by 0.3 for an early metal's d and 0.7 for a metal's p."}, "notes": ["Our DFT code projects the states on free atoms' orbitals, made orthogonal by Löwdin's method, and our own script averages over energy, so counts and shares are approximate.", "A shell's centre is the mean energy of the middle 80% of its filled states, over all its element's atoms, and its marks are the means around their 10% and 90% points. Its count includes its share of the bonds, so a formally empty shell has one too.", "In reality the 5f states of Np are much changed by spin–orbit coupling and by correlation, which are left out, so their figures are only a rough guide.", "The shares of the highest filled and the lowest empty state are means over any states that are degenerate with them. Those within 0.3 eV can differ, since a flatter band nearby can outweigh that state.", "The rest of the states lies in shells that aren't named, such as most elements' outer s, or in no orbital, as between the atoms. Most metals' empty p shells aren't projected on, so their neighbours' counts and shares take in part of that weight.", "The d shells of Y and Np are wide enough to take in part of the neighbours' states, so their weight in the filled states can be too high.", "The remaining notes are on the crystal's structure and ground state.", "A partly filled 5f shell has several states in r²SCAN, and a calculation can end in one that is up to 0.1 eV per atom above the lowest, with another gap and another ranking of the magnetic orders.", "The ground state's moments on neptunium are the spins alone, without the orbital moments that spin–orbit coupling brings. The real moments on neptunium, and their order, may be quite different, or they may vanish.", "r²SCAN puts the filled 5f levels of neptunium too high and the empty ones too low, so the real gap may be much wider than r²SCAN's.", "With spin–orbit coupling a gap in r²SCAN is usually too narrow, so it needn't be nearer the real one than the gap without.", "r²SCAN can choose the wrong magnetic order, or give one to a crystal that really has none."], "caution": "The crystal's structure or ground state is in some doubt; see the notes after the results.", "structure": {"cell": {"a": 8.02, "c": 19.84}, "sites": [["Na", "3a", 0, 0, 0], ["Na", "9e", 0.5, 0, 0], ["Y", "9d", 0.5, 0, 0.5], ["Np", "3b", 0, 0, 0.5], ["S", "6c", 0, 0, 0.2427], ["S", "18h", 0.1637, 0.8363, 0.0901]], "relaxed_in": "r²SCAN", "starting_structure": "a calculated one from the Alexandria database"}, "values": {"filled_shells": {"Y 4d": {"electrons_per_atom": 1.7, "centre_eV": null, "lower_mark_eV": null, "upper_mark_eV": -2.6}, "Np 6d": {"electrons_per_atom": 2.0, "centre_eV": null, "lower_mark_eV": null, "upper_mark_eV": -2.8}, "Np 5f": {"electrons_per_atom": 4.2, "centre_eV": -0.46, "lower_mark_eV": -2.3, "upper_mark_eV": -0.1}, "S 3p": {"electrons_per_atom": 4.9, "centre_eV": -3.16, "lower_mark_eV": -4.3, "upper_mark_eV": -2.2}}, "shares_within_0.3_eV_of_the_valence_band_top_percent": {"Np 5f": 83, "S 3p": 12, "Y 4d": 3, "the rest": 2}, "shares_within_0.3_eV_of_the_conduction_band_bottom_percent": {"Y 4d": 58, "Np 6d": 19, "S 3p": 9, "Np 5f": 2, "the rest": 11}, "shares_of_the_highest_filled_state_percent": {"Np 5f": 75, "S 3p": 23, "the rest": 2}, "shares_of_the_lowest_empty_state_percent": {"Y 4d": 58, "Np 6d": 23, "S 3p": 8, "the rest": 11}, "other_spins_edge_below_the_valence_band_top_eV": 1.78, "other_spins_edge_above_the_conduction_band_bottom_eV": 0.14, "top_and_bottom_have_opposite_spins": false}, "ground_state": {"method": "r²SCAN", "program": "our DFT code", "energy_above_hull_meV_per_atom": 3, "magnetic_order": "ferromagnetic", "kind_of_order_is_decided_in_this_method": false}, "notes_on_the_results": {"notes": ["Part of Y 4d lies far down, among the s bands, which pull its lower mark down to −12.6 eV, and can pull its centre too, which comes out at −4.41 eV, so neither is given as a value.", "Part of Np 6d lies far down, among the s bands, which pull its lower mark down to −12.9 eV, and can pull its centre too, which comes out at −5.04 eV, so neither is given as a value.", "Energies are from the valence-band top, and states are counted down to −12 eV, or −17 for Y 4d, Np 6d and S 3p. A shell may have gaps between its marks, so its centre is a mean and needn't be a level. Weight in a distant band can pull a mark far out, and the centre too.", "The remaining notes are on the crystal's structure and ground state.", "The magnetic order is undecided, since the lowest states are too close to rank with confidence.", "The gap depends on the order: in r²SCAN and on the same k-points, another state, with opposed spins and no net moment, has a gap that is 0.06 eV wider."]}, "run_times": {"this_property": ["Our DFT code, r²SCAN single point with density of states (16 atoms, 5×5×5 k-mesh, 9×9×9 k-mesh for the density of states, spin-polarised): 64 s on 16 vCPUs (Intel Xeon)."]}}